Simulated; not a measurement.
{"material": "P6₃/mmc TiSe(10-10) on P2₁/c HfO₂(11-1)", "family": "metals on semiconductors and insulators", "design": {"substrate": "HfO2", "film": "TiSe", "fit": 1}, "method": "One abrupt interface between two stoichiometric slabs in vacuum, at 0 K, with the film strained to the substrate. Indices are on the axes of each space group's standard setting. Each crystal was relaxed beforehand in r²SCAN+rVV10 in VASP. The learned potential PET-MAD ranked its faces and endings, and with D3 chose the arrangement, and but for magnetic metals and some other magnets set the film's thinning and inner displacements and each slab's far face, which DFT holds as they are. r²SCAN+rVV10 in our DFT code (PAW, 480 eV, dipole correction) relaxed up to 6 Å on each side of the interface, and the same atoms of each slab alone, for up to three pairs of endings. The values are those of the pair with the highest work of separation less the cost of its two cuts, which is the potential's less what the bare slabs gain in DFT. Band edges are those of the unstrained bulk crystals in HSE06, plus any spin–orbit shift from r²SCAN in VASP, lined up by the atoms' potentials in each slab's middle, and followed to the interface along any field there.", "check_against_measurements": {"summary": "The barriers were compared with published measurements on 249 pairs, whatever face was measured and with a pair's two barriers related by its measured gap, and were 0.45 eV off for electrons and 0.53 for holes (root mean square), with the largest misses on wide gaps. Their differences between two substrates under one metal beat predicting none, though for electrons only narrowly without the gaps of over 5 eV, but those between two metals on one substrate didn't: they were 0.44 eV off against 0.38, though 70% of those measured at 0.2 eV or more had the right sign. The works were compared with those of 62 pairs, mostly from liquid drops on ceramics or glass and then raised by 28% (the median by which the solid metals' calculated surface energies exceed their liquids' measured surface tensions), and were 0.76 J/m² too high on average, most of all on nitrides, SiC and diamond, and their differences were worse than predicting none (1.04 against 0.54 J/m²). The dipole is unchecked. Where two metals' barriers were calculated to differ by 0.65 eV or more, the measured difference was typically a third of that, so a ranking of metals is the calculation's, and may not hold in real contacts. The 25 electron barriers that were calculated at 0.6 eV or less, with 1.5 eV or more for holes, were 0.5 eV too low on average. About a fifth of the library was added after this comparison: most of its magnets, ordered alloys and semimetals, every crystal of over 24 atoms, and those with Pr, Nd or a noble gas. Eleven electron barriers with those metals, seven of them Cr's, were then 0.77 eV off, or 0.43 without Cr on BN, which was 2.2 eV too low. Three more were stopped unfinished.", "properties": {"electron barrier": {"bar": "missed, with an error in a change of substrate of 0.63 eV, against a bar of 0.40 and 1.31 for predicting no change", "least_change_taken_as_resolved": "0.65 eV"}, "hole barrier": {"bar": "missed, with an error in a change of substrate of 0.80 eV, against a bar of 0.40 and 1.71 for predicting no change", "least_change_taken_as_resolved": "0.8 eV"}}, "failed": {"a barrier's change between two metals on one substrate": "an error of 0.44 eV, against a bar of 0.40 and 0.38 for predicting no change", "work of separation": "an error in a change of 1.04 J/m², against a bar of 0.45 and 0.54 for predicting no change"}}, "known_limit": "Against measurements of liquid metals on crystals with a gap, this method's works of separation did worse than predicting no change. They are those of ideal, clean faces, and can be many times the measured ones, above all on diamond, SiC and nitrides.", "warnings": ["Nothing tests how far the two crystals would react in time, or whether this interface could be grown. Other faces, endings or oxygen contents can give very different values."], "caution": "Some of these results are doubtful; see the notes after them.", "substrate": {"formula": "HfO2", "space_group": "P2_1/c", "lattice_lengths_A": [5.093, 5.17, 5.267], "face": "(11-1)", "cells_in_the_ending": 1, "outer_planes_before_relaxing": "O, O₂ at 0.5 Å, Hf₂O at 1.0 Å, Hf₂O at 1.4 Å", "on_the_relaxed_bare_face": "each element's outermost atom lies at a depth of 0.0 Å for O and 0.9 Å for Hf", "hse06_gap_eV": 5.67, "r2scan_rvv10_gap_without_spin_orbit_coupling_eV": 4.57, "spin_orbit_coupling_included": true, "bare_ionisation_energy_eV": 7.94, "bare_electron_affinity_eV": 2.28}, "film": {"formula": "TiSe", "space_group": "P6_3/mmc", "lattice_lengths_A": [3.415, 3.415, 6.753], "face": "(10-10)", "cells_in_the_ending": 1, "outer_planes_before_relaxing": "Se, Ti₂ at 1.0 Å, Se at 2.0 Å, Se at 3.0 Å", "on_the_relaxed_bare_face": "each element's outermost atom lies at a depth of 0.0 Å for Se and 1.3 Å for Ti", "note": "The lattice lengths are the unstrained crystal's, and the bare levels the strained film's.", "bare_work_function_eV": 4.01}, "fit": "2 cells of TiSe(10-10) on 1 of HfO₂(11-1), with [1-210] along [101], in 43.6 Å² and 104 atoms; the film is strained by −1.4% and −4.1% in the plane and +3.0% along its normal", "values": {"electron_barrier_eV": 0.9, "hole_barrier_eV": 4.77, "work_of_separation_J_per_m2": 1.04, "shortest_distance_across_A": 2.07, "interface_dipole_eV": 0.84}, "standard_errors": {}, "definitions": {"electron_barrier_eV": "The substrate's conduction edge less the Fermi level.", "hole_barrier_eV": "The Fermi level less the substrate's valence edge.", "work_of_separation_J_per_m2": "The energy to part the interface into two relaxed slabs, with the film still strained.", "shortest_distance_across_A": "The shortest distance between an atom of the substrate and one of the film.", "interface_dipole_eV": "How far joining raises the film's levels against the substrate's, from where a common vacuum level puts them."}, "search": ["the learned potential PET-MAD, with D3's dispersion, relaxed 32 placings, and has a work of separation of 1.18 J/m² for this one", "HfO₂ ends, before relaxing and in one cell of its face, in O, O₂ at 0.5 Å, Hf₂O at 1.0 Å, Hf₂O at 1.4 Å", "TiSe ends, before relaxing and in one cell of its face, in Se, Ti₂ at 1.0 Å, Se at 2.0 Å, Se at 3.0 Å"], "other_endings": [], "bonding": "shortest distance across 2.07 Å (Ti–O, the film's atom first); contacts within 1.17 times their covalent radii and 0.7 Å of both atoms' shortest: Ti–O 4.6 per nm² at 2.07–2.11 Å, Se–Hf 4.6 per nm² at 2.75–2.77 Å", "structure": {"cell_A": [[6.701, 0.0, 0.0], [3.217, 6.506, 0.0], [0.0, 0.0, 44.8]], "symbols": "O O O Hf O Hf Hf O Hf O O O O O O Hf O Hf Hf O Hf O O O O O O Hf O Hf Hf O Hf O O O O O O Hf O Hf Hf O Hf O O O O O O Hf O Hf Hf O Hf O O O O O O Hf O Hf Hf O Hf O O O Se Ti Ti Se Se Ti Ti Se Se Ti Ti Se Se Ti Ti Se Se Ti Ti Se Se Ti Ti Se Se Ti Ti Se Se Ti Ti Se", "substrate_atoms": 72, "positions_from_the_learned_potential_A": [[4.36, 2.14, 6.8], [1.39, 1.3, 7.25], [6.09, 4.48, 7.35], [6.1, 2.25, 7.7], [5.95, 0.16, 7.75], [4.46, 5.87, 7.97], [7.86, 5.16, 8.26], [3.08, 4.29, 7.91], [2.99, 2.24, 8.24], [3.2, 0.11, 8.76], [7.71, 3.19, 8.96], [4.91, 2.4, 9.3], [4.22, 6.13, 9.94], [8.16, 5.44, 10.32], [2.74, 2.02, 10.54], [6.17, 6.36, 10.86], [5.99, 4.32, 11.01], [7.93, 3.39, 11.1], [4.69, 2.76, 11.29], [6.63, 1.84, 11.4], [9.64, 6.34, 11.57], [3.19, 4.17, 11.86], [4.45, 0.74, 12.07], [4.88, 6.46, 12.44], [7.72, 3.81, 13.11], [4.93, 3.02, 13.48], [9.41, 6.12, 13.69], [2.96, 3.93, 14.0], [2.76, 1.91, 14.14], [4.7, 1.02, 14.26], [1.47, 0.35, 14.43], [6.62, 5.97, 14.55], [6.43, 3.94, 14.69], [6.67, 1.76, 15.0], [4.45, 4.85, 15.21], [8.36, 4.06, 15.58], [4.5, 1.42, 16.25], [1.71, 0.63, 16.62], [6.19, 3.72, 16.83], [6.44, 1.54, 17.14], [9.46, 6.02, 17.28], [4.7, 5.13, 17.4], [8.17, 4.46, 17.57], [3.4, 3.57, 17.69], [3.21, 1.55, 17.83], [6.67, 5.87, 18.14], [1.23, 2.46, 18.35], [5.15, 1.66, 18.72], [4.5, 5.53, 19.39], [8.4, 4.74, 19.8], [2.97, 1.31, 19.99], [6.43, 5.65, 20.27], [6.24, 3.63, 20.52], [1.47, 2.74, 20.54], [4.95, 2.04, 20.66], [6.87, 1.18, 20.8], [3.22, 5.67, 20.96], [3.46, 3.47, 21.25], [4.71, 0.05, 21.53], [5.13, 5.87, 21.9], [8.04, 3.05, 22.67], [5.14, 2.27, 22.83], [2.93, 5.31, 23.09], [3.31, 3.18, 23.28], [3.09, 1.24, 23.94], [4.98, 0.25, 23.63], [4.89, 6.13, 23.89], [6.89, 5.22, 23.96], [6.55, 3.19, 24.12], [6.87, 1.05, 24.21], [4.65, 4.1, 24.51], [6.95, 3.13, 26.11], [6.91, 3.09, 37.99], [5.2, 4.52, 36.64], [5.27, 1.67, 36.64], [6.84, 6.35, 35.93], [5.23, 3.1, 34.67], [3.52, 4.77, 33.81], [3.59, 1.42, 33.81], [8.52, 6.35, 32.74], [6.91, 3.1, 31.74], [5.03, 4.74, 30.7], [5.12, 1.49, 30.69], [6.85, 6.18, 29.73], [5.17, 3.16, 28.69], [6.93, 4.59, 27.54], [6.84, 1.64, 27.47], [8.48, 6.34, 26.49], [3.56, 3.09, 37.99], [8.56, 4.52, 36.64], [1.92, 1.67, 36.64], [3.49, 6.35, 35.93], [1.88, 3.1, 34.67], [6.87, 4.77, 33.81], [6.94, 1.42, 33.81], [5.17, 6.35, 32.74], [3.56, 3.1, 31.84], [8.7, 4.7, 30.67], [2.06, 1.46, 30.72], [0.25, 0.02, 29.7], [1.93, 3.04, 28.68], [3.45, 4.89, 27.92], [3.68, 1.31, 27.97], [5.17, 6.37, 26.65]], "relaxed_positions_A": [[4.36, 2.14, 6.8], [1.39, 1.3, 7.25], [6.09, 4.48, 7.35], [6.1, 2.25, 7.7], [5.95, 0.16, 7.75], [4.46, 5.87, 7.97], [7.86, 5.16, 8.26], [3.08, 4.29, 7.91], [2.99, 2.24, 8.24], [3.2, 0.11, 8.76], [7.71, 3.19, 8.96], [4.91, 2.4, 9.3], [4.22, 6.13, 9.94], [8.16, 5.44, 10.32], [2.74, 2.02, 10.54], [6.17, 6.36, 10.86], [5.99, 4.32, 11.01], [7.93, 3.39, 11.1], [4.69, 2.76, 11.29], [6.63, 1.84, 11.4], [9.64, 6.34, 11.57], [3.19, 4.17, 11.86], [4.45, 0.74, 12.07], [4.88, 6.46, 12.44], [7.72, 3.81, 13.11], [4.93, 3.02, 13.48], [9.41, 6.12, 13.69], [2.96, 3.93, 14.0], [2.76, 1.91, 14.14], [4.7, 1.02, 14.26], [1.47, 0.35, 14.43], [6.62, 5.97, 14.55], [6.43, 3.94, 14.69], [6.67, 1.76, 15.0], [4.45, 4.85, 15.21], [8.36, 4.06, 15.58], [4.5, 1.42, 16.25], [1.71, 0.63, 16.62], [6.19, 3.72, 16.83], [6.44, 1.54, 17.14], [9.46, 6.02, 17.28], [4.7, 5.13, 17.4], [8.17, 4.46, 17.57], [3.4, 3.57, 17.69], [3.21, 1.55, 17.83], [6.67, 5.87, 18.14], [1.23, 2.46, 18.35], [5.15, 1.66, 18.72], [4.5, 5.53, 19.39], [8.41, 4.73, 19.78], [2.97, 1.33, 19.98], [6.42, 5.65, 20.3], [6.24, 3.63, 20.48], [1.46, 2.74, 20.59], [4.95, 2.05, 20.68], [6.88, 1.18, 20.79], [3.22, 5.67, 20.98], [3.46, 3.46, 21.25], [4.72, 0.06, 21.5], [5.13, 5.86, 21.88], [8.04, 3.06, 22.64], [5.13, 2.28, 22.82], [2.94, 5.32, 23.07], [3.31, 3.19, 23.3], [3.08, 1.24, 23.88], [4.99, 0.26, 23.65], [4.89, 6.14, 23.93], [6.89, 5.22, 23.91], [6.55, 3.21, 24.16], [6.89, 1.07, 24.14], [4.65, 4.1, 24.52], [7.02, 3.14, 26.08], [6.95, 3.12, 38.01], [5.24, 4.55, 36.65], [5.3, 1.7, 36.65], [6.88, 6.38, 35.94], [5.27, 3.13, 34.68], [3.56, 4.8, 33.82], [3.63, 1.45, 33.82], [8.55, 6.38, 32.75], [6.94, 3.13, 31.7], [5.04, 4.79, 30.66], [5.12, 1.56, 30.56], [6.9, 6.22, 29.67], [5.19, 3.26, 28.62], [7.12, 4.62, 27.58], [6.75, 1.64, 27.49], [8.53, 6.33, 26.36], [3.6, 3.12, 38.01], [8.59, 4.55, 36.65], [1.95, 1.7, 36.65], [3.53, 6.38, 35.94], [1.92, 3.13, 34.68], [6.91, 4.8, 33.82], [6.98, 1.45, 33.82], [5.2, 6.38, 32.75], [3.59, 3.14, 31.82], [8.76, 4.7, 30.54], [2.14, 1.47, 30.7], [0.28, 0.06, 29.65], [2.0, 2.97, 28.62], [3.37, 4.91, 27.84], [3.84, 1.34, 27.84], [5.2, 6.4, 26.65]], "largest_force_eV_per_A": 0.02}, "notes_on_the_results": {"warnings": ["The joined cell has rearranged, moving an atom of O in HfO₂ by 2.0 Å, and another search could end elsewhere.", "The crystals have begun to react or mix, and the values include that. These atoms have lost at least half of their shortest bonds to their own crystal, and are bonded to the other: 1 O of HfO₂ (from Hf to Ti).", "The calculated cell of TiSe differs in shape from its measured one by over 5%, so the fit and the strains may not be the real crystal's."]}, "run_times": ["structure search with the learned potential PET-MAD and D3 (104 atoms): 281 s on 16 vCPUs (AMD EPYC).", "r²SCAN+rVV10 potentials and edges of a bulk crystal in our DFT code (12 atoms): 13 s on 16 vCPUs (AMD EPYC).", "HSE06 band edges of a bulk crystal in our DFT code (12 atoms): 9 s on 16 vCPUs (AMD EPYC).", "r²SCAN+rVV10 relaxation of a slab in our DFT code, 3 runs (32 to 104 atoms): 64 to 720 s each on 16 vCPUs (Intel Xeon).", "r²SCAN+rVV10 single point of a slab in our DFT code, 3 runs (32 to 104 atoms): 37 to 537 s each on 16 vCPUs (Intel Xeon)."]}